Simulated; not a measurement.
{"fragment": "CH3C(C)NCHC", "formula": "C5H4N", "face": "Ni(111)", "about": "Part of a network of reactions for the thermal atomic layer deposition of Ni on itself. The slab was cut from the crystal at rev-vdW-DF2's lattice (a = 3.497 Å), and is 6.1 Å thick, with its lowest 50% of atoms held. It's a magnet in rev-vdW-DF2, with up to 0.7 μB on an atom, and the learned potentials that proposed its structures take no spin. In rev-vdW-DF2's tests of this slab with Cl, CO and an adatom, a finer k-mesh than the energies' moved an energy of adsorption by up to 0.01 eV (0.8%), a wider cell (where the site was the same) by 0.007 eV (0.4%), and more held layers by 0.01 eV (0.6%), where the percentages are of those energies' mean size. r²SCAN+rVV10 makes the clean slab a stronger magnet than rev-vdW-DF2 does (0.81 μB an atom against 0.65), and can stand apart on it: counted from CH₄ and H₂, it puts a C atom 0.48 eV higher, against at most 0.13 on the pure metals without spin.", "method": "Plane-wave PAW DFT. rev-vdW-DF2 made the structures and vibrations, from starts that learned potentials proposed, and r²SCAN+rVV10, optB88-vdW and RPBE are single points on those structures. optB88-vdW is close kin to rev-vdW-DF2, so their agreement shows little, and RPBE has no dispersion, so it binds large fragments too weakly. A star marks what is adsorbed. Each fragment is alone in its cell on a clean face, where a film that grows is crowded and rough. Energies are electronic, with no zero-point energy unless they say so. The slab is Ni64, with its lowest 32 atoms held, in a cell of 0.85 nm² by 22.5 Å, with a dipole correction. Its k-mesh is 2×2 shifted for structures and 3×3 shifted for energies, which are extrapolated from a Gaussian smearing of 0.2 eV. Each energy had a search for lower electronic states. rev-vdW-DF2's also tested for a magnet, and the other methods have spin only where it found one. Free molecules and solids were relaxed in rev-vdW-DF2 too, in cells and meshes of their own, and each method has one cutoff for them and the slab. Atoms count as bonded within 1.22 times the sum of their covalent radii plus 0.1 Å, and hollows of different stacking aren't told apart. Wavenumbers are with the slab held still, so by the reduced mass the stretch of a bond to one of its atoms is too low, by up to about half where that atom is much the lighter.", "search": "The learned potential PET-MAD relaxed 112 starts, which were made by docking it at random sites. It then tried 96 changes to the lowest. Another learned potential relaxed 144 more starts. DFT relaxed 5 of the proposed structures.", "known_errors": ["Against 9 binding energies of H, O and small molecules on Ru, Rh and Ir, derived from measurements, the mean absolute error was 0.33 eV (29% of the mean size) in rev-vdW-DF2, 0.49 (43%) in r²SCAN+rVV10, 0.33 (29%) in optB88-vdW and 0.29 (25%) in RPBE. In rev-vdW-DF2, all of them were too strong. RPBE's error is mostly that of NH₃ and two alkanes, which it binds too weakly or not at all. In rev-vdW-DF2, 7 differences between them of over 0.2 eV (0.61 on average) were 25% off, and 100% had the right sign. So rev-vdW-DF2 missed our pass mark (0.2 eV and 25%, with differences under 50% off and 85% right in sign). Trends between faces are barely tested. No measured case had a halogen, a precursor or a large ligand, or was on Mo or a compound.", "A random 75 early fragments were searched again, about three times as hard and from another seed. In rev-vdW-DF2 that found a state over 0.1 eV lower (3% of a mean formation energy) in 6 of them, by at most 0.8 eV. The larger ones among them had had about 50 to 65 starts on PET-MAD, where later ones have 112."], "first_starts_that_became_something_else_on_PET-MAD": {"cyclo[C(CH3)CCCHN]*": 5, "cyclo[C(CH3)CN(CHC)]*": 1}, "formation_energy_eV": {"reaction": "5 CH4(g) + NH3(g) → CH3C(C)NCHC* + 9.5 H2(g)", "rev-vdW-DF2": 5.79, "r²SCAN+rVV10": 6.72, "optB88-vdW": 5.77, "RPBE": 7.58, "range": "1.81 eV, 28% of their mean size (0.95 eV without RPBE)", "signs": "agree"}, "in_rev-vdW-DF2": {"bonded": "C to 3 Ni (×2)", "bonds_to_the_slab_Å": {"C1–Ni(s)": [1.85, 1.89, 1.89], "C6–Ni(s)": [1.85, 1.89, 1.89]}, "own_bonds_Å": {"C1–C2": 1.4, "C2–N4": 1.34, "N4–C5": 1.35, "C5–C6": 1.41, "C5–C7": 1.5}, "bader_charge_e": -0.77, "bader_charges_e": {"C1": -0.45, "C2": 0.52, "N4": -1.07, "C5": 0.5, "C6": -0.45, "C7": 0.03}, "work_function_eV": {"clean": 5.33, "with_it": 5.14}, "d_band_centre_of_the_bonded_atoms_when_clean_eV": -1.46, "moment_of_the_cell_μB": {"clean": 41.45, "with_it": 39.18}, "largest_move_of_a_slab_atom_Å": 0.1, "wavenumbers_cm-1": "57 83 101 140 258 305 339 358 405 462 495 581 597 707 819 894 985 992 1150 1204 1242 1337 1355 1368 1414 1433 2944 3002 3020 3032", "poses_and_their_eV_above_it_on_the_structures_mesh": [["C to 3 Ni (×2)", 0.0], ["C to 3 Ni (×2)", 0.04], ["C to 3 Ni (×2)", 0.11], ["C to 3 Ni (×2); C to 1 Ni", 0.28], ["C to 3 Ni (×2); C to 1 Ni (×2); N to 1 Ni", 0.36]], "structure_Å": "C1 0.00 0.00 1.25; C2 0.16 -0.09 2.64; H3 -0.60 0.35 3.29; N4 1.18 -0.68 3.28; C5 2.22 -1.29 2.67; C6 2.35 -1.36 1.27; C7 3.25 -1.90 3.57; H8 3.64 -1.14 4.27; H9 4.09 -2.32 3.00; H10 2.79 -2.69 4.18; Ni(s) -1.32 -0.67 0.09; Ni(s) 1.18 -0.68 0.01; Ni(s) -0.08 1.48 0.09; Ni(s) 3.66 -0.68 0.10; Ni(s) 2.42 -2.83 0.10"}, "run_times": ["a search for a fragment's poses with the learned potential PET-MAD (74 atoms): 799 s on 16 vCPUs (Intel Xeon).", "relaxations with a learned potential, and not DFT (74 atoms): 19 s on one shared H100.", "rev-vdW-DF2 relaxation of a slab, 6 runs (64 to 74 atoms): 78 to 773 s each on 16 vCPUs (AMD EPYC, Intel Xeon).", "rev-vdW-DF2 single point on a slab, with a search for lower electronic states, 3 runs (64 to 74 atoms): 145 to 207 s each on 16 vCPUs (AMD EPYC, Intel Xeon).", "r²SCAN+rVV10 single point on a slab, with a search for lower electronic states, 2 runs (64 to 74 atoms): 402 to 550 s each on 16 vCPUs (AMD EPYC, Intel Xeon).", "optB88-vdW single point on a slab, with a search for lower electronic states, 2 runs (64 to 74 atoms): 158 to 190 s each on 16 vCPUs (AMD EPYC).", "RPBE single point on a slab, with a search for lower electronic states, 2 runs (64 to 74 atoms): 252 to 316 s each on 16 vCPUs (AMD EPYC, Intel Xeon).", "rev-vdW-DF2 force constants of an adsorbate by finite differences in the DFT code, 2 runs (74 atoms): 565 to 1,217 s each on 16 vCPUs (AMD EPYC, Intel Xeon)."]}